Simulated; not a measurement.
{"formula": "CaH2", "space_group": "Pnma", "property": "relaxed structure and ground state", "method": {"name": "rev-vdW-DF2", "program": "VASP 6.6.1", "in_general": "The crystal is relaxed with density functional theory in VASP, a plane-wave PAW code, using rev-vdW-DF2, a nonlocal van der Waals functional, with spin. DFT starts from a learned potential's guess (PET-MAD or PET-OMat) where that lies near the starting structure, and from the starting structure too where the guess goes far. A few collinear magnetic orders are tried wherever a moment survives, and the relaxation keeps the starting symmetry unless such an order lowers it. All this is at 0 K, for perfectly ordered crystals, without zero-point energy, spin–orbit coupling or a Hubbard U. VASP gives the energies, forces and stresses, and our own optimiser moves the atoms and the cell, with the stress corrected for the finite cutoff."}, "structure": {"cell": {"a": 5.85, "b": 3.539, "c": 6.733}, "sites": [["Ca", "4c", 0.2395, 0.25, 0.111], ["H", "4c", 0.3553, 0.25, 0.4277], ["H", "4c", 0.4737, 0.25, 0.823]], "relaxed_in": "rev-vdW-DF2", "starting_structure": "a measured one from the Crystallography Open Database", "before_relaxation": {"space_group": "Pnma", "cell": {"a": 5.97, "b": 3.602, "c": 6.834}, "sites": [["Ca", "4c", 0.2396, 0.25, 0.1099], ["H", "4c", 0.362, 0.25, 0.428], ["H", "4c", 0.471, 0.25, 0.828]]}}, "values": {"volume_Å3_per_atom": 11.62, "density_g_per_cm3": 2.01, "formation_energy_eV_per_atom": -0.653, "band_gap_eV": 3.06, "least_direct_gap_eV": 3.76, "magnetic_order": "none"}, "measured": ["Measured at 150 K: a = 5.970 Å, b = 3.602 Å and c = 6.834 Å (Lang et al., Journal of the American Chemical Society, 2010; COD 4103660). The relaxed volume is 5.2% smaller. In the measured cell, the relaxed fractional coordinates put every atom within 0.04 Å of its measured place."], "notes_on_the_results": {"notes": ["Relaxed CaH₂: space group Pnma, 12 atoms in the primitive cell, 11.62 Å³ per atom, 2.01 g/cm³", "Neighbours: Ca has 9 H at 2.23 to 2.59 Å. H1 has 4 Ca (2 at 2.23, 1 at 2.24 and 1 at 2.26 Å). H2 has 5 Ca (1 at 2.37, 2 at 2.48 and 2 at 2.59 Å). The shortest Ca–Ca distance is 3.47 Å.", "Formation energy: −0.653 eV per atom, from fcc Ca (space group Fm-3m) and H₂ molecules.", "Magnetism: no moments survive from a start with parallel spins.", "Band gap (rev-vdW-DF2): 3.06 eV, indirect, from a point near k = (0.33, 0, 0) to a point near k = (0.43, 0.38, 0). The least direct gap is 3.76 eV, at a point near k = (0.17, 0, 0.33). Here k is in the reciprocal axes of the conventional cell."]}, "run_times": {"this_calculation": ["VASP, rev-vdW-DF2 single point, 2 runs (12 atoms): 51 s (144 k-points) and 72 s (45 k-points, spin-polarised, light settings) on 16 vCPUs (AMD EPYC).", "The learned potential PET-OMat, finite-difference Hessian to precondition DFT's relaxation (12 atoms): 11 s on 4 vCPUs (AMD EPYC).", "VASP, rev-vdW-DF2 relaxation (12 atoms, 45 k-points, 3 steps): 65 s on 16 vCPUs (AMD EPYC).", "VASP, rev-vdW-DF2 single point with band energies (12 atoms, 60 k-points, bands at 140 k-points): 83 s on 16 vCPUs (AMD EPYC).", "Together these used 73 vCPU-minutes."]}}